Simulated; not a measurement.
{"formula": "Y4MnGe8", "space_group": "Pmm2", "property": "altermagnetism and spin splitting", "method": {"name": "r²SCAN", "program": "dft", "known_error": "Its classing of a given order agreed with a second analysis for all 137 antiferromagnets in our tests, so it is as sure as the calculated order and structure."}, "notes": ["These values belong to the calculated collinear order, which may well not be the real one, and another order would have others.", "The remaining notes are on the crystal's structure and ground state.", "r²SCAN can give a metal moments that are too large, or that the real one lacks, and can choose the wrong order."], "structure": {"cell": {"a": 3.961, "b": 4.12, "c": 16.55}, "sites": [["Y", "1a", 0, 0, 0], ["Y", "1b", 0, 0.5, 0.4901], ["Y", "1c", 0.5, 0, 0.2082], ["Y", "1d", 0.5, 0.5, 0.7027], ["Mn", "1a", 0, 0, 0.7828], ["Ge", "1a", 0, 0, 0.354], ["Ge", "1a", 0, 0, 0.6365], ["Ge", "1b", 0, 0.5, 0.1551], ["Ge", "1b", 0, 0.5, 0.8635], ["Ge", "1c", 0.5, 0, 0.5405], ["Ge", "1c", 0.5, 0, 0.8673], ["Ge", "1d", 0.5, 0.5, 0.0583], ["Ge", "1d", 0.5, 0.5, 0.3446]], "relaxed_in": "r²SCAN", "starting_structure": "a calculated one from the Alexandria database"}, "values": {"is_altermagnet": false, "largest_spin_moment_within_a_sphere_μB": 3.28}, "ground_state": {"method": "r²SCAN", "program": "dft", "energy_above_hull_meV_per_atom": 55, "magnetic_order": "antiferromagnetic"}, "notes_on_the_results": {"notes": ["In the calculated order, spins are parallel out to 3.96 Å, and opposed in all of the Mn–Mn pairs at 4.12 Å and in all at 5.71 Å. The real crystal's pattern can be another.", "It isn't an altermagnet, since a translation takes one spin's atoms to the other's, which makes the two spins' bands the same at every k-point. None of the orders that were searched is one."]}}